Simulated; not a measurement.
{"formula": "Ca4BiPO", "space_group": "I4/mmm", "property": "random alloy", "of": {"alloy": "Ca4(Bi1-xPx)2O", "x": 0.5}, "method": {"name": "r²SCAN+rVV10 on a special quasirandom cell of 105 atoms, at 0 K and without the entropy of mixing; the gap is HSE06's without spin–orbit coupling, self-consistent on one k-point, plus what a dense mesh adds in the end members, and with degenerate band edges averaged", "program": "The DFT code, and icet 4.0 for the arrangement", "known_error": "In our tests on 56 compounds of Tl, Pb or Bi, HSE06 without spin–orbit coupling missed the measured gap by 0.5 eV on average, and was usually too wide; in 15 alloys, mostly of tetrahedral semiconductors, its bowing was 0.2 eV off on average."}, "notes": ["A point with no name holds a band edge of an end member, and in the alloy may lie on a valley's slope.", "The distances are means over each shared site's 9 nearest atoms.", "The formation energy is relative to fcc Ca, rhombohedral Bi, black P (measured enthalpies usually start from red P or else from white P, which lies higher) and O₂ molecules.", "Coordinates of k are in the reciprocal axes of the conventional cell."], "caution": "Some of these results are doubtful; see the notes after them.", "values": {"band_gap_eV": 1.64, "band_gap_with_spin_orbit_eV": 1.27, "gap_type": "indirect", "valence_top_at": "Γ", "conduction_bottom_at": "zone-boundary point k = (0, 0, 1)", "least_direct_gap_eV": 1.9, "gaps_to_the_conduction_edge_at_other_points_eV": {"near k = (0, 0, 0.48)": 1.8}, "bowing_at_this_x_eV": 0.35, "bowing_with_spin_orbit_eV": 0.78, "end_members_gaps_in_this_structure_eV": {"Ca4Bi2O": 1.42, "Ca4P2O": 2.04}, "mixing_energy_meV_per_atom": 20.5, "interaction_parameter_eV_per_shared_site": 0.287, "formation_energy_eV_per_atom": -1.824, "density_g_per_cm3": 4.15, "volume_Å3_per_atom": 23.79, "volume_above_vegards_law_percent": 0.4, "mean_nearest_neighbour_distances_Å": {"Ca–Bi": 3.28, "Ca–P": 3.14}}, "structure": {"cell": {"a": 4.582, "c": 15.861}, "sites": [["Ca", "4c", 0, 0.5, 0], ["Ca", "4e", 0, 0, 0.1702], [{"Bi": 0.5, "P": 0.5}, "4e", 0, 0, 0.3621], ["O", "2a", 0, 0, 0]], "relaxed_in": "r²SCAN+rVV10", "starting_structure": "one between the relaxed Ca4Bi2O and Ca4P2O, both begun in the structure of Ca4Bi2O, which is a calculated one from the Materials Project"}, "ground_state": {"method": "r²SCAN+rVV10", "program": "dft", "energy_above_hull_meV_per_atom": 20}, "notes_on_the_results": {"notes": ["The valence top is the mean of levels that lie up to 0.17 eV apart in this cell.", "The gap with spin–orbit coupling is HSE06's, less the 0.37 eV that the coupling takes from r²SCAN+rVV10's gap in this cell.", "The structure is the supercell's average, in Ca4Bi2O's symmetry, and the atoms lie up to 0.45 Å from its sites. A learned potential took the relaxation's first steps, and DFT finished it."]}, "run_times": {"this_property": ["r²SCAN+rVV10 single point, 3 runs (7 atoms): from 3 s (36 k-points) to 7 s (243 k-points) on 4 vCPUs, summing to 15 s.", "r²SCAN+rVV10 relaxation (7 atoms, 75 k-points, 4 steps): 7 s on 4 vCPUs (Intel Xeon 6975P-C).", "r²SCAN+rVV10 single point with band energies, 3 runs (7 atoms, 75 k-points): from 4 s (bands at 12 k-points) to 10 s (bands at 39 k-points) on 4 vCPUs, summing to 19 s.", "r²SCAN+rVV10+SOC single point with band energies, 2 runs (7 atoms, 36 k-points): 10 s (with a search for the band edges over many further k-points) and 11 s (bands at 10 k-points) on 4 vCPUs.", "The learned potential PET-MAD, first guess at the structure, which DFT may not use (7 atoms): 11 s on 4 vCPUs (AMD EPYC).", "r²SCAN+rVV10 single point, 4 runs (7 atoms): from 8 s (243 k-points) to 16 s (120 k-points) on 4 vCPUs (Intel Xeon), summing to 49 s.", "r²SCAN+rVV10 relaxation (7 atoms, 75 k-points, 5 steps): 12 s on 4 vCPUs (Intel Xeon).", "r²SCAN+rVV10 relaxation (105 atoms, 2×2×2 k-mesh, 6 steps): 4.1 min on 16 vCPUs (Intel Xeon).", "r²SCAN+rVV10 single point with band energies, 6 runs (7 atoms): from 6 s (75 k-points, bands at 6 k-points) to 11 s (15 k-points, bands at 4 k-points) on 4 vCPUs (Intel Xeon), summing to 49 s.", "r²SCAN+rVV10 single point with band energies (105 atoms, 1 k-point, bands at 3 k-points): 82 s on 16 vCPUs (Intel Xeon).", "The learned potential PET-MAD, relaxations of the shaken end members, with the choice of their supercell (105 atoms): 58 s on 4 vCPUs (AMD EPYC).", "HSE06 single point with band energies, 4 runs (7 atoms, bands at 4 k-points): from 11 s (75 k-points) to 23 s (147 k-points) on 16 vCPUs (Intel Xeon), summing to 71 s.", "icet and the learned potential PET-MAD, search for a special quasirandom structure, and its relaxation to start DFT from (105 atoms): 64 s on 4 vCPUs (AMD EPYC).", "r²SCAN+rVV10+SOC single point with band energies, 2 runs (7 atoms, 15 k-points, bands at 4 k-points): 18 s each on 4 vCPUs (Intel Xeon).", "r²SCAN+rVV10+SOC single point with band energies (105 atoms, 1 k-point, bands at 2 k-points): 3.0 min on 16 vCPUs (Intel Xeon).", "HSE06 single point with unfolded bands (105 atoms, 1 k-point, bands at 3 k-points): 72 min on 32 vCPUs (Intel Xeon).", "Together these used 41 vCPU-hours.", "Of these, the runs added for a random alloy's supercell (methods run: r²SCAN+rVV10, a learned potential, HSE06, r²SCAN+rVV10+SOC) used 41 vCPU-hours.", "A calculation may also rest on runs that weren't added for it.", "Its runs, timed or not, include those on its pure end members."]}}